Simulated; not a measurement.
{"formula": "NiCoCrO4", "space_group": "P4_122", "property": "band gap and magnetic moments under pressure", "method": {"name": "r²SCAN+U (U = 2.4 eV on Ni, 2.3 eV on Co and 1 eV on Cr), from cells of slightly less and more volume with the shape and atoms relaxed, at 0 K", "program": "dft", "known_error": "In our tests of r²SCAN on nine mostly stiff crystals without moments, the gap's dE/d ln V was on average 1.0 eV from the measured one and its dE/dP 7 meV per GPa, though a soft crystal's error per GPa can be many times that, and those tests say nothing of a magnet's slopes."}, "notes": ["The remaining notes are on the crystal's structure and ground state.", "In our tests on oxides, the gap in r²SCAN with a U missed measured ones by 0.5 eV on average, and was about as often too wide as too narrow.", "r²SCAN+U can choose the wrong magnetic order, or give one to a crystal that really has none."], "values": {"gap_slope_with_pressure_meV_per_GPa": -10.0, "gap_slope_with_log_volume_eV": 2.04, "least_direct_gap_slope_with_log_volume_eV": 2.16, "log_moment_slope_with_log_volume": 0.29, "hydrostatic_bulk_modulus_GPa": 205}, "structure": {"cell": {"a": 5.816, "c": 8.346}, "sites": [["Ni", "4a", 0, 0.251, 0], ["Co", "4c", 0.2453, 0.2453, 0.375], ["Cr", "4b", 0.5, 0.249, 0], ["O", "8d", 0.0134, 0.2574, 0.7544], ["O", "8d", 0.2591, 0.4886, 0.9872]], "relaxed_in": "r²SCAN+U (U = 2.4 eV on Ni, 2.3 eV on Co and 1 eV on Cr)", "starting_structure": "a calculated one from the Open Quantum Materials Database"}, "ground_state": {"method": "r²SCAN+U", "program": "dft", "energy_above_hull_meV_per_atom": 22, "band_gap_eV": 0.41, "magnetic_order": "ferrimagnetic"}, "notes_on_the_results": {"notes": ["With 2% less and more volume (steps of 0.02 in ln V), and the shape and atoms relaxed, in the same magnetic order, the pressure changes by +4.28 and −3.91 GPa, which is a bulk modulus of 205 GPa. Each 1% of volume changes a by 0.36% and c by 0.28%.", "The r²SCAN+U gap changes by −39 meV when squeezed and by +43 meV when stretched, so dE/d ln V is 2.04 eV and dE/dP is −10.0 meV per GPa.", "The least direct gap changes by −42 meV when squeezed and by +45 meV when stretched, so its dE/d ln V is 2.16 eV and its dE/dP is −10.6 meV per GPa.", "The integral of the spin density's size, which is 1.14 μB per atom, changes by −0.58% when squeezed and by +0.57% when stretched, so d ln m/d ln V is 0.29. The net moment doesn't change."]}, "run_times": {"this_property": ["r²SCAN+U relaxation in a fixed cell, 7 runs (28 atoms, 150 k-points, spin-polarised): from 49 s (2 steps) to 1.9 min (5 steps) on 16 vCPUs (AMD EPYC), summing to 9.4 min.", "r²SCAN+U single point with band energies, 3 runs (28 atoms, 150 k-points, bands at 17 k-points, spin-polarised): 25 to 34 s each on 16 vCPUs (AMD EPYC), summing to 90 s.", "Together these used 2.9 vCPU-hours."]}}